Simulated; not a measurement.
{"formula": "Mo2SeS3", "space_group": "P-6m2", "property": "quasiparticle band gap", "method": {"name": "G₀W₀ from r²SCAN, without phonons or spin–orbit coupling, but for the values that name the coupling", "program": "dft", "known_error": "In our tests on nine chalcogenides, nitrides and silicides of early transition metals, G₀W₀ from r²SCAN missed the measured gap by 0.15 eV on average, and was usually too wide."}, "notes": ["For the gap with spin–orbit coupling, each band edge is moved as the coupling moves it in r²SCAN.", "The DFT code gives the quasiparticle levels, and our own scripts extrapolate them in plane waves and k-points and interpolate them onto a denser mesh of k-points."], "values": {"band_gap_eV": 1.25, "gap_type": "indirect, but nearly direct", "valence_top_at": "Γ", "conduction_bottom_at": "K", "least_direct_gap_eV": 1.32, "least_direct_gap_at": "K", "numerical_error_eV": 0.07, "quasiparticle_weight_at_valence_top": 0.75, "quasiparticle_weight_at_conduction_bottom": 0.74, "gap_between_the_same_states_in_r²SCAN_eV": 0.87, "gap_between_the_same_states_with_bare_exchange_eV": 5.7, "band_gap_with_spin_orbit_eV": 1.22, "gap_type_with_spin_orbit": "direct, or nearly so", "valence_top_with_spin_orbit_at": "K", "least_direct_gap_with_spin_orbit_eV": 1.22}, "measured": ["Measured on Mo2SeS3 (alloy, P63/mmc): optical gap 1.79 eV (1 layer, photoluminescence)."], "structure": {"cell": {"a": 3.204, "c": 25.206}, "sites": [["Mo", "1a", 0, 0, 0], ["Mo", "1b", 0, 0, 0.5], ["Mo", "2h", "1/3", "2/3", 0.2456], ["Se", "2h", "1/3", "2/3", 0.4328], ["S", "2g", 0, 0, 0.1843], ["S", "2g", 0, 0, 0.307], ["S", "2h", "1/3", "2/3", 0.0613]], "relaxed_in": "r²SCAN+rVV10", "starting_structure": "a calculated one from the Alexandria database"}, "ground_state": {"method": "r²SCAN+rVV10", "program": "dft", "energy_above_hull_meV_per_atom": 9, "band_gap_eV": 0.87, "magnetic_order": "none"}, "notes_on_the_results": {"notes": ["G₀W₀ starts from r²SCAN without rVV10, whose gap on this structure is 0.87 eV.", "On 49 k-points, with the screening and the empty bands cut off at 100 eV, G₀W₀'s gap is an unconverged 1.30 eV. Extrapolating the mesh, from 27 and 49 points, changes that by +0.01 eV. Extrapolating the basis, by runs with harder PAW files and cutoffs of up to 260 eV on a coarser mesh, and by a remainder that is fitted to higher cutoffs in small cells, changes it by −0.06 eV. An edge lies between the mesh's points, where the correction is interpolated. The numerical error is about ±0.07 eV, mostly from the basis.", "Spin–orbit coupling changes r²SCAN's gap by under 0.02 eV.", "The remaining notes are on the crystal's structure and ground state.", "The crystal's relaxation began in space group P3m1 with 12 atoms in the primitive cell, and ended within 0.03 Å of the higher symmetry of space group P-6m2."]}, "run_times": {"this_property": ["G₀W₀@r²SCAN quasiparticle energies with their ground state, 4 runs (12 atoms): from 34 s (9 k-points, 571 bands, 100 eV screening cutoff) to 2.6 min (9 k-points, 1,141 bands, 165 eV screening cutoff) on 4 vCPUs, summing to 5.8 min.", "G₀W₀@r²SCAN quasiparticle energies with their ground state, 2 runs (12 atoms): 30 s (49 k-points, 571 bands, 100 eV screening cutoff) and 2.0 min (9 k-points, 2,196 bands, 260 eV screening cutoff) on 16 vCPUs (AMD EPYC).", "r²SCAN+rVV10 single point with band energies, 2 runs (12 atoms, 200 k-points): 17 s (bands at 2 k-points) and 25 s (bands at 11 k-points) on 4 vCPUs (AMD EPYC).", "r²SCAN single point, 2 runs (12 atoms): 6 s (49 k-points) and 17 s (288 k-points) on 4 vCPUs (AMD EPYC).", "r²SCAN single point with band energies (12 atoms, 200 k-points, bands at 91 k-points): 9 s on 16 vCPUs (AMD EPYC).", "r²SCAN single point with band energies, 2 runs (12 atoms, 200 k-points): 15 s (bands at 13 k-points) and 24 s (bands at 2 k-points) on 4 vCPUs.", "r²SCAN+SOC single point with band energies (12 atoms, 162 k-points, with a search for the band edges over many further k-points): 23 s on 16 vCPUs (Intel Xeon).", "Together these used 78 vCPU-minutes."]}}